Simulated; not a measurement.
{"formula": "Ca3MgO4", "space_group": "Cmmm", "property": "Seebeck coefficient against doping and temperature", "of": {"carriers": "holes"}, "method": {"name": "Boltzmann equation at a constant relaxation time, on r²SCAN's bands with spin–orbit coupling", "program": "The DFT code and BoltzTraP2 26.3.1", "known_error": "In our only tests with gaps over 1 eV in r²SCAN, on three oxides and TiCoSb, whose gaps reach 2.2 eV, it fell short of all 14 measured coefficients, typically by a third."}, "notes": ["BoltzTraP2 interpolated the bands from 232 k-points that symmetry leaves distinct, and misses further points near the edges by about 1 meV.", "Each mass is that of one parabolic band with as many holes and the same conductivity or Seebeck coefficient.", "The values without an axis are for grains of all orientations side by side.", "While one sign of carrier conducts, the coefficient depends on how the relaxation time changes with energy, and not on its length. The second set of values has scattering in proportion to the density of states, which in doped crystals missed measurements by more, nearly always falling short, and sometimes had the wrong sign.", "Doping only moves the Fermi level in the static crystal's bands, which is crude at 10²¹ per cm³. Phonon drag and polarons are left out, and whether the crystal can be so doped or so heated isn't calculated.", "The remaining notes are on the crystal's structure and ground state.", "The gap in r²SCAN is typically 20 to 30% too narrow, by our tests."], "caution": "Some of these results are doubtful; see the notes after them.", "values": {"net_doping_per_cm3": [1e+18, 1e+19, 1e+20, 1e+21], "seebeck_coefficient_microvolt_per_K": {"300 K": [640, 443, 255, 106], "600 K": [753, 555, 359, 179], "900 K": [811, 613, 415, 225]}, "seebeck_coefficient_with_scattering_by_density_of_states_microvolt_per_K": {"300 K": [541, 346, 172, 61], "600 K": [668, 470, 278, 115], "900 K": [733, 535, 339, 157]}, "seebeck_coefficient_by_axis_microvolt_per_K": {"a": {"300 K": [632, 435, 249, 105], "600 K": [749, 551, 356, 177], "900 K": [806, 607, 410, 219]}, "b": {"300 K": [662, 465, 274, 109], "600 K": [763, 565, 368, 183], "900 K": [820, 622, 424, 234]}, "c": {"300 K": [634, 437, 250, 104], "600 K": [750, 552, 356, 177], "900 K": [809, 611, 413, 224]}}, "conductivity_over_relaxation_time_1e18_per_ohm_m_s": {"300 K": [0.017, 0.17, 1.7, 16], "600 K": [0.016, 0.16, 1.6, 15], "900 K": [0.015, 0.15, 1.5, 14]}, "conductivity_over_relaxation_time_by_axis_1e18_per_ohm_m_s": {"a": {"300 K": [0.02, 0.2, 1.9, 18], "600 K": [0.018, 0.18, 1.8, 17], "900 K": [0.016, 0.16, 1.6, 15]}, "b": {"300 K": [0.012, 0.12, 1.2, 13], "600 K": [0.012, 0.12, 1.2, 13], "900 K": [0.012, 0.12, 1.2, 12]}, "c": {"300 K": [0.019, 0.19, 1.9, 18], "600 K": [0.018, 0.18, 1.8, 17], "900 K": [0.016, 0.16, 1.6, 15]}}, "fermi_level_below_the_valence_band_top_eV": {"300 K": [-0.12, -0.06, 0.01, 0.11], "600 K": [-0.3, -0.18, -0.06, 0.09], "900 K": [-0.52, -0.34, -0.16, 0.04]}, "conductivity_mass_in_electron_masses": {"300 K": [1.7, 1.7, 1.7, 1.7], "600 K": [1.8, 1.8, 1.8, 1.8], "900 K": [1.9, 1.9, 1.9, 2.0]}, "seebeck_mass_in_electron_masses": {"300 K": [3.1, 3.1, 3.3, 3.9], "600 K": [3.7, 3.7, 3.8, 4.0], "900 K": [3.9, 3.9, 3.9, 4.0]}, "highest_power_factor_over_relaxation_time_1e10_W_per_m_K2_s": {"300 K": 18, "600 K": 49, "900 K": 72}, "doping_at_that_power_factor_per_cm3": {"300 K": 1e+21, "600 K": 1e+21, "900 K": 1e+21}, "seebeck_coefficient_at_that_power_factor_microvolt_per_K": {"300 K": 106, "600 K": 179, "900 K": 225}, "gap_of_these_bands_eV": 4.46}, "structure": {"cell": {"a": 6.602, "b": 9.329, "c": 3.302}, "sites": [["Ca", "2a", 0, 0, 0], ["Ca", "4f", 0.25, 0.25, 0.5], ["Mg", "2b", 0.5, 0, 0], ["O", "4h", 0.2641, 0, 0.5], ["O", "4i", 0, 0.2577, 0]], "relaxed_in": "r²SCAN", "starting_structure": "a calculated one from the Alexandria database"}, "ground_state": {"method": "r²SCAN", "program": "dft", "energy_above_hull_meV_per_atom": 85, "magnetic_order": "none"}, "notes_on_the_results": {"notes": ["The bands have a gap of 4.46 eV, against a gap of 4.47 eV without spin–orbit coupling.", "Within 0.3 eV of their top, the valence bands have maxima at Γ (one valley, shared by 2 bands) and at Γ (one valley, 0.05 eV lower).", "The highest power factor is sought among the dopings of 10¹⁷ to 10²¹ per cm³ that give the coefficient the carriers' own sign, and leave the Fermi level within 0.5 eV of the gap. At 300, 600 and 900 K it is still rising at one of those limits."]}, "run_times": {"this_property": ["r²SCAN+SOC single point with band energies, 3 runs (8 atoms, 96 k-points): from 10 s (bands at 58 k-points) to 14 s (bands at 132 k-points) on 16 vCPUs (AMD EPYC), summing to 36 s.", "BoltzTraP2, band interpolation and Boltzmann transport (8 atoms, 10 bands, 232 irreducible k-points): 8 s on 4 vCPUs (Intel Xeon).", "BoltzTraP2, band interpolation and search for valleys (8 atoms, 10 bands, 232 irreducible k-points): 3 s on 4 vCPUs (Intel Xeon).", "Together these used 10 vCPU-minutes."]}}